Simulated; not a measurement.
{"step": "Ru(EtCp)2* → Ru(cyclo[C(CHCH3)CHCHCHCH])(EtCp)* + H*", "covered_by": "O*, 8 in the cell, or 5.0 a nm²", "abbreviations": {"EtCp": "ethylcyclopentadienyl, C7H9"}, "face": "Ru(0001)", "about": "Part of a network of reactions for the thermal atomic layer deposition of Ru on itself. The slab was cut from the crystal at rev-vdW-DF2's lattice (a = 2.711, c = 4.276 Å), and is 6.4 Å thick, with its lowest 50% of atoms held. In rev-vdW-DF2's tests of this slab with Cl, CO and an adatom, a finer k-mesh than the energies' moved an energy of adsorption by up to 0.01 eV (0.5%), a wider cell (where the site was the same) by 0.01 eV (0.6%), and more held layers by 0.07 eV (3.3%), where the percentages are of those energies' mean size.", "method": "Plane-wave PAW DFT in our DFT code. rev-vdW-DF2 made the structures and vibrations, from starts that learned potentials proposed, and r²SCAN+rVV10, optB88-vdW and RPBE are single points on those structures. optB88-vdW is close kin to rev-vdW-DF2, so their agreement shows little. RPBE has no dispersion, so it binds large fragments too weakly, to the slab and to each other. A star marks what is adsorbed. Energies are electronic, with no zero-point energy unless they say so. PET-MAD ran with D3 dispersion. The slab is Ru100, with its lowest 50 atoms held, in a cell of 1.59 nm² by 27.5 Å, with a dipole correction. Its k-mesh is 2×2 shifted for structures and 3×3 shifted for energies, which are extrapolated from a Gaussian smearing of 0.2 eV. Each energy had a search for lower electronic states. rev-vdW-DF2's also tested for a magnet, and the other methods have spin only where it found one. In a bond or a structure the slab's atoms are marked (s) and the layer's (l), and z is from the slab's highest atom under the layer alone. Atoms count as bonded within 1.22 times the sum of their covalent radii plus 0.1 Å, and hollows of different stacking aren't told apart. Wavenumbers are with the slab held still, so by the reduced mass the stretch of a bond to one of its atoms is too low, by up to about half where that atom is much the lighter. The layer is held still too, so the stretch of a heavy atom's bond to one of its light atoms can be several times too low. The layer's copies are spectators, and whatever the equation names is added to them. Every structure has that same count, which stay whole on the slab but are arranged anew, and its energy is taken against the layer alone, as its own search arranged it, which needn't be the lowest way. What is added can squeeze the spectators into the rest of a small cell, which can cost more than on a wide face at this coverage. Only a metal atom that is added, bare or in a complex, may bond to spectators, and not if one of its ligands is their like. Any other bond to one counts as another species, and so as another step. Whether such a layer would form, or last at a process's temperature, isn't tested here. Each reactant and product is at its lowest found, in a cell of its own with the whole layer. But Ru(EtCp)2* was sought by landing the free molecule, so a lower form may lie behind a barrier. A path may pass through such a form, and the values still count from the given one.", "the_layer_alone_in_rev-vdW-DF2": {"copies_by_their_bonds": {"O to 3 Ru": 8}}, "search": "The learned potential PET-MAD began 18 scans and 40 guesses with the bonds half made, tried tops in 64 further arrangements of the spectators, and refined the lowest. DFT tried 3 of its lowest paths, and a lower one may exist. Moves between sites, of the spectators too, are taken to be faster than the step.", "known_errors": ["Against 15 barriers of small molecules on Ru, Rh, Ir and NiAl, derived from measurements (three are those of functionals that match molecular beams, one of them RPBE), the mean absolute error was 0.41 eV (46% of the mean size) in rev-vdW-DF2, 0.50 (55%) in r²SCAN+rVV10, 0.35 (39%) in optB88-vdW and 0.16 (18%) in RPBE. On average rev-vdW-DF2 put the 7 from the gas 0.56 eV (77%) too low, the 5 splittings on the surface 0.29 eV (31%) too low and the 3 recombinations 0.28 eV (22%) too high. In rev-vdW-DF2, 29 differences between them of over 0.2 eV (0.87 on average) were 58% off, and 86% had the right sign. So rev-vdW-DF2 missed our pass mark (0.2 eV and 25%, with differences under 50% off and 85% right in sign). RPBE met it. Trends between faces are barely tested. No measured case had a halogen, a precursor or a large ligand, or was on Mo or a silicide.", "In all 26 whole reactions that were checked against tabulated enthalpies (of metal halides, carbonyls and RuO₄), all four methods put the way from the gaseous precursor to the film too far uphill, by a mean 1.6 to 1.9 eV a molecule (47% to 57% of the mean size). Their spread doesn't show this error, and how it's shared among the steps is unknown.", "That check is of clean faces. Among spectators only two values were checked, water's binding among O on Ru and CO's barrier to burning among O on Rh (with 0.44 of a layer, against the measured 0.5), and the mean absolute error was 0.18 eV (20% of the mean size) in rev-vdW-DF2, 0.33 (37%) in r²SCAN+rVV10, 0.18 (21%) in optB88-vdW and 0.27 (30%) in RPBE. These are too few for a pass.", "A lower arrangement may exist. A fragment that is no step's reactant has seldom had such a start.", "Of 161 random states and tops on covered faces, a search twice as long from another seed found one lower by over 0.1 eV for 29 (18%), by 1.12 eV at most, and only a higher one for 25. It found one for 1 of the 2 that had none.", "In 14 random cases with no spin in the narrower cells, VASP's r²SCAN+rVV10 gave the saddles' heights over their two ends within 0.008 eV of this program's on average (1.0% of their mean size), and 0.04 eV at worst."], "outcome": "The top is a saddle that was converged on DFT's forces, with a negative curvature along its mode. DFT relaxations from its two sides gave the structures before and after it. Those could stop at 0.05 eV/Å, so either may be a shelf and no true minimum.", "top_above_the_reactants_eV": {"covered": {"rev-vdW-DF2": 0.67, "r²SCAN+rVV10": 0.72, "optB88-vdW": 0.81, "RPBE": 0.89, "range": "0.22 eV, 28% of their mean size (0.14 eV without RPBE)"}, "clean": {"rev-vdW-DF2": 0.39, "r²SCAN+rVV10": 0.37, "optB88-vdW": 0.52, "RPBE": 0.7}}, "top_above_the_free_molecule_eV": {"covered": {"rev-vdW-DF2": -0.78, "r²SCAN+rVV10": -1.11, "optB88-vdW": -0.67, "RPBE": 1.65, "range": "2.76 eV, 262% of their mean size (0.44 eV without RPBE)", "signs": "differ, but only by RPBE's"}, "clean": {"rev-vdW-DF2": -1.06, "r²SCAN+rVV10": -1.46, "optB88-vdW": -0.93, "RPBE": 1.27}}, "rise_of_the_top_from_the_clean_face_eV": {"rev-vdW-DF2": 0.28, "r²SCAN+rVV10": 0.35, "optB88-vdW": 0.26, "RPBE": 0.38, "range": "0.12 eV, 38% of their mean size (0.09 eV without RPBE)", "signs": "agree"}, "rates": {"about": "By transition-state theory, at kT/h over the highest in free energy of the top and the two sides, with no tunnelling, diffusion or count of equivalent paths. Where two fragments meet, a constant is per site, and is to be multiplied by both coverages. The adsorbate's atoms vibrate harmonically on a rigid slab, with imaginary modes and those under 50 cm⁻¹ raised to that, which understates the entropy of what is loosely bound. They leave out the layer's own vibrations and the entropy of its arrangements. The products apart have no energy here, so no rise to them is counted.", "°C": [200, 300, 400], "forward": {"rev-vdW-DF2_zero_point_change_to_the_top_eV": -0.14, "rev-vdW-DF2_prefactor_over_the_top_at_300_°C_per_s": "2.6e+12", "log10_rate_constant_per_s": {"rev-vdW-DF2": [6.7, 7.8, 8.5], "r²SCAN+rVV10": [6.1, 7.3, 8.1], "optB88-vdW": [5.2, 6.5, 7.5], "RPBE": [4.3, 5.8, 6.9], "range": [2.4, 2.0, 1.6], "range_without_RPBE": [1.5, 1.3, 1.0]}}, "from_the_gas": {"about": "Of an ideal gas that is trapped at every collision, and then either leaves or takes this step, on 15 sites a nm². It assumes a free way to where the path begins, which may be a ready hole in the layer, so the real chance may be orders of magnitude lower.", "collisions_per_site_and_s_at_10_Pa": [4800.0, 4300.0, 4000.0], "log10_chance_per_collision_if_the_way_in_is_free": {"rev-vdW-DF2": [0.0, 0.0, 0.0], "r²SCAN+rVV10": [0.0, 0.0, 0.0], "optB88-vdW": [0.0, 0.0, -0.1], "RPBE": [-21.7, -18.7, -16.6], "range": [21.7, 18.7, 16.6], "range_without_RPBE": [0.0, 0.0, 0.1]}}}, "in_rev-vdW-DF2": {"apart": {"Ru(EtCp)2*": "C to 1 Ru (×3); H to 1 Ru"}, "along_the_path": {"before": {"eV_against_the_top_on_the_structures_mesh": -0.37, "parting_C22–H24_Å": 1.14, "bonded": "C to 1 Ru (×4)"}, "top": {"eV_against_the_top_on_the_structures_mesh": 0.0, "parting_C22–H24_Å": 1.5, "bonded": "C to 1 Ru (×5); H to 1 Ru"}, "after": {"eV_against_the_top_on_the_structures_mesh": -0.5, "parting_C22–H24_Å": 2.32, "bonded": "C to 1 Ru (×5); H to 3 Ru"}}, "at_the_top": {"bonds_to_the_slab_Å": {"C22–Ru(s)": [2.36], "H24–Ru(s)": [1.67], "C26–Ru(s)": [2.34], "C28–Ru(s)": [2.54], "C30–Ru(s)": [2.46], "C32–Ru(s)": [2.3]}, "own_bonds_Å": {"C2–C6": 1.53, "Ru1–C9": 2.17, "C6–C9": 1.5, "Ru1–C10": 2.17, "C9–C10": 1.44, "Ru1–C12": 2.18, "C10–C12": 1.44, "Ru1–C14": 2.18, "C12–C14": 1.44, "Ru1–C16": 2.17, "C9–C16": 1.44, "C14–C16": 1.43, "C18–C22": 1.53, "Ru1–C25": 2.27, "C22–C25": 1.48, "Ru1–C26": 2.25, "C25–C26": 1.47, "Ru1–C28": 2.19, "C26–C28": 1.47, "Ru1–C30": 2.18, "C28–C30": 1.46, "Ru1–C32": 2.21, "C25–C32": 1.47, "C30–C32": 1.48}, "bader_charge_e": 0.07, "bader_charges_e": {"Ru1": 0.63, "C2": 0.03, "C6": 0.07, "C9": -0.08, "C10": -0.1, "C12": -0.1, "C14": -0.1, "C16": -0.1, "C18": 0.03, "C22": -0.08, "C25": -0.1, "C26": -0.21, "C28": -0.18, "C30": -0.19, "C32": -0.22}, "work_function_eV": {"the_layer_alone": 5.69, "with_it": 4.12}, "wavenumbers_cm-1": "869i 29 37 40 56 83 85 96 108 125 168 172 182 221 226 242 262 309 354 358 371 391 408 420 443 455 486 514 573 574 589 612 618 748 752 759 769 772 808 813 818 826 849 857 879 889 935 945 955 966 997 1008 1012 1028 1029 1038 1041 1059 1099 1136 1178 1189 1215 1232 1248 1269 1276 1299 1330 1347 1356 1361 1369 1370 1381 1425 1430 1437 1441 1452 1458 1842 2910 2934 2950 2955 2978 3000 3013 3014 3024 3092 3104 3116 3119 3125 3132 3140 3149", "to_the_nearest_spectators_Å": ["H23–O(l) 2.67", "H33–O(l) 2.67", "H20–O(l) 2.70"], "structure_Å": "Ru1 0.00 0.00 4.02; C2 -3.04 2.20 4.87; H3 -2.96 1.74 3.87; H4 -3.56 3.15 4.75; H5 -3.67 1.54 5.49; C6 -1.66 2.41 5.50; H7 -1.09 3.15 4.92; H8 -1.79 2.86 6.50; C9 -0.83 1.17 5.65; C10 -1.30 -0.19 5.74; H11 -2.34 -0.50 5.67; C12 -0.18 -1.06 5.92; H13 -0.22 -2.14 6.03; C14 1.00 -0.25 5.94; H15 2.03 -0.60 6.04; C16 0.60 1.12 5.78; H17 1.26 1.98 5.74; C18 1.16 -3.41 3.18; H19 1.08 -4.51 3.22; H20 2.15 -3.17 2.77; H21 1.10 -3.01 4.20; C22 0.04 -2.82 2.32; H23 -0.95 -3.14 2.66; H24 0.13 -3.94 1.34; C25 0.08 -1.35 2.19; C26 1.26 -0.49 2.23; H27 2.27 -0.82 2.47; C28 0.83 0.92 2.21; H29 1.48 1.77 2.38; C30 -0.63 0.94 2.16; H31 -1.26 1.81 2.32; C32 -1.10 -0.46 2.16; H33 -2.12 -0.78 2.38; Ru(s) 0.10 -2.98 -0.03; Ru(s) 1.44 -0.62 -0.11; Ru(s) 0.06 1.67 -0.09; Ru(s) -1.28 -0.62 -0.12; O(l) -2.71 -4.54 1.23; O(l) -4.07 -2.13 1.17; O(l) 4.12 -2.29 1.15"}}, "notes": ["In RPBE the reactant lies above the free molecule at this structure, so barriers and rates from that state mean little there."], "doubts": ["The barrier to getting through the layer from the gas has no estimate here, and may be what limits this step."], "run_times": ["a search for a fragment's layers with the learned potential PET-MAD (137 atoms): 3,325 s on 16 vCPUs (AMD EPYC).", "anneals by molecular dynamics, and relaxations with a learned potential, and not DFT (108 atoms): 91 s on one shared H100.", "relaxations with a learned potential, and not DFT (108 atoms): 1 s on one shared H100.", "rev-vdW-DF2 relaxation of a slab in our DFT code, 4 runs (108 atoms): 76 to 169 s each on 16 vCPUs (AMD EPYC).", "rev-vdW-DF2 single point on a slab in our DFT code, with a search for lower electronic states, 4 runs (108 to 141 atoms): 48 to 896 s each on 16 vCPUs (AMD EPYC).", "a search for a fragment's poses with the learned potential PET-MAD (133 atoms): 593 s on 16 vCPUs (AMD EPYC).", "a search for a step's saddles with the learned potential PET-MAD, 2 runs (133 to 141 atoms): 1,023 to 1,042 s each on 16 vCPUs (AMD EPYC).", "a search for a fragment's poses among spectators with the learned potential PET-MAD (141 atoms): 482 s on 16 vCPUs (AMD EPYC).", "rev-vdW-DF2 search for a saddle and its ends in our DFT code, with the learned potential PET-MAD choosing the steps (141 atoms): 2,007 s on 16 vCPUs (AMD EPYC).", "r²SCAN+rVV10 single point on a slab in our DFT code, with a search for lower electronic states, 2 runs (108 to 141 atoms): 284 to 513 s each on 16 vCPUs (AMD EPYC).", "optB88-vdW single point on a slab in our DFT code, with a search for lower electronic states, 2 runs (108 to 141 atoms): 93 to 121 s each on 16 vCPUs (AMD EPYC).", "RPBE single point on a slab in our DFT code, with a search for lower electronic states, 2 runs (108 to 141 atoms): 75 to 109 s each on 16 vCPUs (AMD EPYC).", "rev-vdW-DF2 force constants of an adsorbate by finite differences in our DFT code, 6 runs (141 atoms): 1,004 to 1,780 s each on 16 vCPUs (AMD EPYC)."]}